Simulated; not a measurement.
{"material": "amorphous Hf₆₈Ta₂₆Zr₆ oxide", "family": "amorphous high-κ oxides", "design": {"base": "Hf", "second": "Ta", "second_percent": 26, "third": "Zr", "third_percent": 6, "fourth": null, "fourth_percent": 0, "nitrogen": 0}, "nominal_atomic_percent": {"Hf": 21.73, "O": 68.05, "Ta": 8.31, "Zr": 1.92}, "method": "The learned potential PET-MAD-S 1.6 cooled 6 melts of about 98 atoms (starting temperature 4400 to 4500 K) at 96 to 99 K/ps, with its pressure corrected to DFT's, to 45% of their starting temperature, and then to 300 K in a few ps. r²SCAN+rVV10 then relaxed each glass's atoms and volume at 0 K. Springs kept the hot anions from pairing. So fast a quench leaves more disorder than a real glass has, and the composition may really crystallise or unmix. VASP then calculated the cells in r²SCAN+rVV10 at one k-point, without spin. A cell counts as relaxed if no force is over 0.15 eV/Å. A learned potential proposes how the ions follow a strain or a field, and directions in which it slides are pinned. That can leave one cell's modulus a fifth too high. The moduli are Voigt's averages, an upper bound. Neighbours are counted within 1.32 times the cation's usual distance to its three nearest anions, and their means are over the cations. The mean bond length averages each kind of bond's median. The formation energy is from the elements' crystals and molecules, whose runs had their own cutoff and k-meshes, with no correction. The electrons' responses are plain r²SCAN's. The spectrum is of independent electrons on a finer mesh, with the empty bands raised by HSE06's shift. Tauc's line is fitted where α is 30,000 to 200,000 per cm, and no gap is given where it ends well below the cells' lowest transitions. The index is at 633 nm, from ε∞ in a finite field, with that spectrum's dispersion.", "check_against_measurements": {"summary": "Against measurements on dense films and bulk glasses of oxides and oxynitrides, this method's mean error, and its root-mean-square error in a change, were: density 1% low and 5% (45 cases); Young's modulus 18% low and 21% (29 cases); index 1% high and 3% (34 cases); dielectric constant κ 3% low and 37% (76 cases); Tauc gap 13% low and 23% (31 cases, and 1 with no value). Over amorphous materials of all sorts, they were 1% high and 2% for 50 bond lengths, and 1% high and 13% for 53 coordination numbers. No formation energy or thermal conductivity was compared.", "properties": {"density": {"bar": "met", "least_change_taken_as_resolved": "12%"}, "Young's modulus": {"bar": "missed, with an error in a change of 21% (23% among films), against a bar of 11% and 64% for predicting no change", "least_change_taken_as_resolved": "26%"}, "refractive index": {"bar": "missed, with an error in a change of 4.1% among films, against a bar of 3.5% and 19% for predicting no change", "least_change_taken_as_resolved": "7%"}, "dielectric constant κ": {"bar": "missed, with an error in a change of 37% (45% among films), against a bar of 15% and 90% for predicting no change", "least_change_taken_as_resolved": "57%"}, "Tauc gap": {"bar": "missed, with an error in a change of 23%, against a bar of 9% and 39% for predicting no change", "least_change_taken_as_resolved": "26%"}, "mean bond length": {"bar": "missed, with an error in a change of 2.7% among films, against a bar of 2% and 22% for predicting no change", "least_change_taken_as_resolved": "4%"}, "mean coordination number": {"bar": "missed, with an error in a change of 13% (15% among films), against a bar of 10% and 69% for predicting no change", "least_change_taken_as_resolved": "17%"}}}, "density_g_per_cm3": {"mean": 8.661, "standard_error": 0.13, "cells": 6}, "youngs_modulus_gpa": {"mean": 140.177, "standard_error": 5.643, "cells": 6}, "refractive_index": {"mean": 2.118, "standard_error": 0.002, "cells": 4}, "static_dielectric_constant": {"mean": 18.656, "standard_error": 0.61, "cells": 4}, "tauc_gap_ev": {"mean": 4.871, "standard_error": 0.017, "cells": 4}, "mean_coordination": {"mean": 6.246, "standard_error": 0.07, "cells": 6}, "mean_bond_length_angstrom": {"mean": 2.074, "standard_error": 0.005, "cells": 6}, "formation_energy_ev_per_atom": {"mean": -3.525, "standard_error": 0.006, "cells": 6}, "reuss_lower_bound_on_youngs_modulus_gpa": 132.905, "neighbours": {"Hf": {"O": {"number": 6.339, "median_distance_angstrom": 2.101}}, "O": {"Hf": {"number": 2.023, "median_distance_angstrom": 2.101}, "Ta": {"number": 0.714, "median_distance_angstrom": 1.984}, "Zr": {"number": 0.198, "median_distance_angstrom": 2.121}}, "Ta": {"O": {"number": 5.917, "median_distance_angstrom": 1.984}}, "Zr": {"O": {"number": 6.583, "median_distance_angstrom": 2.121}}}, "spectrum": {"note": "Near and below the gap it includes the defect states that so fast a quench leaves.", "photon_energy_ev": [3.9, 4.4, 4.9, 5.4, 5.9, 6.4, 6.9, 7.4, 7.9], "epsilon_2": [0.0, 0.0, 0.042, 0.366, 1.207, 2.576, 3.977, 4.901, 5.29]}, "notes_on_the_results": {"remarks": ["HSE06's highest filled and lowest empty levels at Γ, which may be a defect's, lie 4.69, 4.98, 4.61, 4.86 eV apart in the cells. It puts the six levels on each side of the gap 1.09 eV further apart, on average, than r²SCAN does.", "Tauc's line is fitted to the cells' mean r²SCAN spectrum of independent electrons, raised by that much, where α is 30,000 to 200,000 cm⁻¹. α first reaches 10,000 cm⁻¹ at 5.05 eV and 100,000 cm⁻¹ at 5.80 eV.", "The cells' own indices are 2.120, 2.119, 2.111, 2.122, and those cells' mean density is 8.860 g/cm³."]}, "run_times": ["melt and quench on the learned potential PET-MAD-S 1.6 (with VASP's single points, to correct its pressure), 6 runs (97 to 100 atoms): 3,996 to 7,739 s each on 4 vCPUs (AMD EPYC, Intel Xeon).", "r²SCAN+rVV10 relaxation in VASP, 6 runs (97 to 100 atoms): 358 to 559 s each on 16 vCPUs (AMD EPYC).", "r²SCAN response to a field in VASP, 4 runs (97 to 100 atoms): 1,640 to 1,976 s each on 16 vCPUs (AMD EPYC).", "r²SCAN+rVV10 force constants in VASP, 4 runs (97 to 100 atoms): 487 to 813 s each on 16 vCPUs (AMD EPYC, Intel Xeon).", "r²SCAN+rVV10 elastic constants in VASP, 6 runs (97 to 100 atoms): 930 to 1,490 s each on 16 vCPUs (AMD EPYC, Intel Xeon).", "HSE06 levels in VASP, 4 runs (97 to 100 atoms): 274 to 375 s each on 16 vCPUs (AMD EPYC).", "r²SCAN optical spectrum in VASP, 4 runs (97 to 100 atoms): 541 to 926 s each on 16 vCPUs (AMD EPYC, Intel Xeon)."]}